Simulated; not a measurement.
{"formula": "KBiPdCl6", "space_group": "P312", "property": "relaxed structure and formation energy", "method": {"name": "r²SCAN+rVV10", "program": "dft"}, "notes": ["A learned potential took the relaxation's first steps, and DFT finished it. No distortion of lower symmetry was looked for, except any that an order of spins or orbitals brings, so the crystal may be unstable against one.", "The values with spin–orbit coupling rest on a further run, with no atom moved and the spins started along c. All the others leave it out. In our tests on four compounds of Pb, formation energies lay 0.12 eV per atom below measured enthalpies on average without the coupling, and 0.03 below with it.", "The hull is built from a list of measured and predicted phases of these elements, in the same method. Most of those were relaxed by a learned potential and then loosely by DFT, which in a few left the potential's cell as it was.", "In our tests the cohesive energies of 22 transition metals missed by 0.4 eV per atom on average, and a compound carries its elements' errors in proportion.", "Without spin–orbit coupling, which lowers free atoms of Tl, Pb, Bi and Po, the cohesive energy is too high.", "Our list of phases has no other structure of this formula, so none was compared.", "Its gap is called direct or indirect in the zone of the magnetic cell, which is twice as large as the crystal's primitive cell and folds its bands.", "Without a U, the gap in r²SCAN+rVV10 of a compound with moments on an open d shell can be several times too narrow.", "r²SCAN+rVV10 can choose the wrong magnetic order, or give one to a crystal that really has none."], "structure": {"cell": {"a": 6.785, "c": 6.612}, "sites": [["K", "1a", 0, 0, 0], ["Bi", "1d", "1/3", "2/3", 0.5], ["Pd", "1f", "2/3", "1/3", 0.5], ["Cl", "6l", 0.377, 0.0215, 0.7257]], "relaxed_in": "r²SCAN+rVV10", "before_relaxation": {"source": "a calculated one from the Alexandria database", "space_group": "P312", "cell": {"a": 6.879, "c": 6.959}, "sites": [["K", "1a", 0, 0, 0], ["Bi", "1d", "1/3", "2/3", 0.5], ["Pd", "1f", "2/3", "1/3", 0.5], ["Cl", "6l", 0.3779, 0.0207, 0.7152]]}}, "values": {"formation_energy_eV_per_atom": -1.262, "energy_above_hull_meV_per_atom": 64, "cohesive_energy_eV_per_atom": 3.02, "band_gap_eV": 1.5, "gap_is_direct": false, "least_direct_gap_eV": 1.55, "density_g_per_cm3": 3.57, "volume_Å3_per_atom": 29.29, "magnetic_order": "antiferromagnetic", "kind_of_order_is_decided_in_this_method": true, "net_moment_μB_per_formula_unit": 0.0, "formation_energy_with_spin_orbit_eV_per_atom": -1.214, "band_gap_with_spin_orbit_eV": 1.47, "dimensions_of_bonding": 3, "is_polar": false, "nearest_neighbours_Å": {"Pd–Cl": 2.53, "Bi–Cl": 2.72, "K–Cl": 3.08}, "neighbours": {"K": "6 Cl at 3.08 Å [KCl₆ octahedron, angles 88 to 95°]", "Bi": "6 Cl at 2.72 Å [BiCl₆ octahedron, angles 80 to 96°]", "Pd": "6 Cl at 2.53 Å [PdCl₆ octahedron, angles 87 to 96°]", "Cl": "1 Pd at 2.53 Å, 1 Bi at 2.72 Å (Pd–Cl–Bi 96°) and 1 K at 3.08 Å"}, "shortest_distances_of_other_pairs_Å": {"Bi–Pd": 3.92}, "lowest_mixture_of_other_formulas": [{"formula": "K2BiCl5", "space_group": "Pnma", "share_of_atoms": 0.444, "formation_energy_eV_per_atom": -1.835, "structure_is_from": "Alexandria"}, {"formula": "PdCl2", "space_group": "P2_1/c", "share_of_atoms": 0.333, "formation_energy_eV_per_atom": -0.712, "structure_is_from": "the Materials Project"}, {"formula": "BiCl3", "space_group": "Cmc2_1", "share_of_atoms": 0.222, "formation_energy_eV_per_atom": -1.23, "structure_is_from": "our own calculations"}], "energy_above_that_mixture_meV_per_atom": 64}, "notes_on_the_results": {"notes": ["Through its 6 Cl, Bi shares edges with 3 Pd. Through its 6 Cl, Pd shares edges with 3 Bi. That count leaves out K.", "The formation energy is relative to bcc K, rhombohedral Bi, fcc Pd (ferromagnetic in r²SCAN+rVV10, unlike the real metal; the moments lower that metal by about 10 meV per Pd atom) and Cl₂ molecules."], "on_the_method": {"known_error": "On compounds with a large volume per atom in our tests, it missed measured formation enthalpies by 0.06 eV per atom and volumes by 1.7% on average. Its competing phases and elements may have used any of our builds. Put on one zero, their energies agreed within 0.13 meV per atom in nine of ten, but about one magnetic run in fifty ended in another state."}}, "run_times": {"relaxation_and_ground_state": ["The learned potential PET-MAD, first guess at the structure, which DFT may not use (9 atoms): 14 s on 4 vCPUs (AMD EPYC).", "r²SCAN+rVV10 single point, 5 runs: from 9 s (9 atoms, 4×4×4 k-mesh, light settings) to 32 s (9 atoms, 150 k-points, spin-polarised) on 4 vCPUs (Intel Xeon), summing to 97 s.", "r²SCAN+rVV10 single point, 4 runs (spin-polarised): from 14 s (18 atoms, 32 k-points, light settings) to 46 s (18 atoms, 96 k-points) on 16 vCPUs (Intel Xeon), summing to 1.8 min.", "r²SCAN+rVV10 relaxation (9 atoms, 4×4×4 k-mesh, spin-polarised, 6 steps): 17 s on 16 vCPUs (Intel Xeon).", "r²SCAN+rVV10 single point with band energies, 4 runs (18 atoms, spin-polarised): from 19 s (12 k-points, bands at 12 k-points) to 1.8 min (96 k-points, bands at 74 k-points) on 16 vCPUs (Intel Xeon), summing to 4.9 min.", "r²SCAN+rVV10+SOC single point with band energies (18 atoms, 12 k-points, bands at 12 k-points): 26 s on 16 vCPUs (Intel Xeon).", "Together these used 2.1 vCPU-hours."]}}